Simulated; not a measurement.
{"formula": "LaRh3Ga2", "space_group": "P6/mmm", "property": "surface energy and work function", "of": {"face": "(0 0 0 1)", "terminations": ["LaGa2, with 3 Rh at 1.89 Å beneath it as cut", "3 Rh, with LaGa2 at 1.89 Å beneath it as cut"]}, "method": {"name": "r²SCAN on a slab", "program": "dft", "known_error": "In our r²SCAN tests, work functions were 0.2 eV too low on average and up to 0.7 (37 faces of 16 crystals), and five elements' mean surface energies within 21% of measurement; compounds' are untested."}, "notes": ["The surface stress is rough: in our test on one face of a metal, it went from 0.8 to 1.9 N/m with the mesh and the thickness.", "The cut breaks 21.7 La–Rh (3.40 Å), 21.7 Rh–Ga (2.50 Å) and 3.6 La–La (3.79 Å) bonds per nm², for the two new faces together.", "The slab's two sides differ, so its energy and stress are their means, and any pair of numbers is in the order of the terminations.", "The slab is bare and stoichiometric. A learned potential (PET-OMat) chose its cut and starting positions, from which r²SCAN relaxed it, with its middle held. A reconstruction may have been missed, and no other thickness was tried."], "caution": "Some of these results are doubtful; see the notes after them.", "structure": {"cell": {"a": 5.654, "c": 3.79}, "sites": [["La", "1a", 0, 0, 0], ["Rh", "3g", 0.5, 0, 0.5], ["Ga", "2c", "1/3", "2/3", 0]], "relaxed_in": "r²SCAN", "starting_structure": "a calculated one from the Materials Project", "slab": {"atoms": 24, "thickness_A": 15.2, "surface_cell": {"a": 5.65, "b": 5.65, "gamma": 120.0}}}, "values": {"mean_surface_energy_J_per_m2": 1.92, "work_function_eV": [3.78, 4.76], "mean_tensile_surface_stress_averaged_over_directions_N_per_m": 2.4, "outer_atoms_move_out_from_slab_middle_A": [{"La": -0.25, "Ga": 0.05}, {"Rh": -0.05}]}, "ground_state": {"method": "r²SCAN", "program": "dft", "energy_above_hull_meV_per_atom": 0, "magnetic_order": "none"}, "notes_on_the_results": {"notes": ["Another cut of this face, which the learned potential puts about as low or lower, wasn't calculated to the end or failed a check."]}, "run_times": {"this_property": ["The learned potential PET-OMat, first guess at the structure, which DFT may not use (6 atoms): 6 s on 4 vCPUs (AMD EPYC).", "The learned potential PET-OMat, screening and relaxations of candidate slabs, 4 runs (at most 112 atoms): from 46 s (1 face) to 4.4 min (11 faces) on 16 vCPUs (AMD EPYC), summing to 7.5 min.", "r²SCAN relaxation in a fixed cell, 6 runs (cell with vacuum): from 23 s (24 atoms, 49 k-points, 5 steps) to 3.6 min (60 atoms, 18 k-points, 7 steps) on 16 vCPUs (AMD EPYC), summing to 9.5 min.", "r²SCAN single point, 8 runs: from 17 s (24 atoms, 100 k-points, cell with vacuum) to 92 s (60 atoms, 32 k-points, cell with vacuum) on 16 vCPUs (AMD EPYC), summing to 7.7 min.", "r²SCAN single point, 4 runs: from 14 s (6 atoms, 1,800 k-points) to 4.6 min (12 atoms, 928 k-points) on 4 vCPUs, summing to 6.1 min.", "Together these used 7.0 vCPU-hours.", "These runs were for 6 cuts of its faces together."]}}